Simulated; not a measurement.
{"formula": "Ga7Te10", "space_group": "R32", "property": "infrared spectrum", "method": {"name": "r²SCAN+rVV10, from the harmonic vibrations at Γ and the Born charges, with the response to a field in r²SCAN", "program": "dft", "known_error": "In our tests of r²SCAN on 200 measured infrared and Raman lines of 41 crystals, half of the frequencies were within 1.6% and nine in ten within 7%, soft ones worst, but no intensity was compared with a measurement."}, "notes": ["By symmetry, the optical modes are 16A1, seen in Raman spectra alone; 17A2, seen in infrared spectra alone; and 33E, seen in both Raman and infrared spectra.", "Only a few kinds of bond are examined in naming a mode's motion, so it may also stretch others.", "The lines are at their harmonic, transverse frequencies. Stability away from Γ wasn't calculated. Intensities are areas, averaged over directions and for a mole of the formula as it's written. A relative one has the largest as 100, and is null where symmetry forbids the line. Brackets give the direction of the field that is absorbed. Only the main shares of the kinetic energy are given.", "The values leave out spin–orbit coupling.", "The remaining notes are on the crystal's structure and ground state.", "Without spin–orbit coupling, a narrow gap in r²SCAN+rVV10 of a compound of Sb, Te, Hg or Tl can be too wide as well as too narrow."], "structure": {"cell": {"a": 14.389, "c": 17.886}, "sites": [["Ga", "6c", 0, 0, 0.069], ["Ga", "18f", 0.0042, 0.4166, 0.7488], ["Ga", "18f", 0.0787, 0.1929, 0.2691], ["Te", "6c", 0, 0, 0.332], ["Te", "9d", 0.5872, 0, 0], ["Te", "9e", 0.1717, 0, 0.5], ["Te", "18f", 0.0316, 0.4665, 0.3954], ["Te", "18f", 0.0532, 0.8621, 0.1279]], "relaxed_in": "r²SCAN+rVV10", "starting_structure": "a measured one from the Crystallography Open Database"}, "values": {"infrared_active_lines": 50, "strongest_line_cm-1": 174, "its_intensity_km_per_mol": 474, "total_intensity_km_per_mol": 2478, "highest_polar_longitudinal_frequency_cm-1": 246, "lines": [{"frequency_cm-1": 30, "symmetry": "A2 (∥ c)", "relative_intensity": 1, "raman_active": false, "kinetic_energy": "Te 96%"}, {"frequency_cm-1": 35, "symmetry": "E (⊥ c)", "relative_intensity": 0, "raman_active": true, "kinetic_energy": "Te 87%"}, {"frequency_cm-1": 35, "symmetry": "A1", "relative_intensity": null, "raman_active": true, "kinetic_energy": "Te 74%, Ga 26%"}, {"frequency_cm-1": 43, "symmetry": "E (⊥ c)", "relative_intensity": 0, "raman_active": true, "kinetic_energy": "Te 75%, Ga 25%"}, {"frequency_cm-1": 48, "symmetry": "E (⊥ c)", "relative_intensity": 0, "raman_active": true, "kinetic_energy": "Te 79%, Ga 21%"}, {"frequency_cm-1": 49, "symmetry": "A2 (∥ c)", "relative_intensity": 0, "raman_active": false, "kinetic_energy": "Te 69%, Ga 31%"}, {"frequency_cm-1": 51, "symmetry": "A2 (∥ c)", "relative_intensity": 0, "raman_active": false, "kinetic_energy": "Te 70%, Ga 30%"}, {"frequency_cm-1": 51, "symmetry": "E (⊥ c)", "relative_intensity": 0, "raman_active": true, "kinetic_energy": "Te 70%, Ga 30%"}, {"frequency_cm-1": 54, "symmetry": "E (⊥ c)", "relative_intensity": 2, "raman_active": true, "kinetic_energy": "Te 78%, Ga 22%"}, {"frequency_cm-1": 54, "symmetry": "A2 (∥ c)", "relative_intensity": 0, "raman_active": false, "kinetic_energy": "Te 72%, Ga 28%"}, {"frequency_cm-1": 55, "symmetry": "A1", "relative_intensity": null, "raman_active": true, "kinetic_energy": "Te 74%, Ga 26%"}, {"frequency_cm-1": 60, "symmetry": "E (⊥ c)", "relative_intensity": 0, "raman_active": true, "kinetic_energy": "Te 67%, Ga 33%"}, {"frequency_cm-1": 61, "symmetry": "E (⊥ c)", "relative_intensity": 1, "raman_active": true, "kinetic_energy": "Te 75%, Ga 25%"}, {"frequency_cm-1": 61, "symmetry": "A2 (∥ c)", "relative_intensity": 0, "raman_active": false, "kinetic_energy": "Te 81%, Ga 19%"}, {"frequency_cm-1": 64, "symmetry": "E (⊥ c)", "relative_intensity": 0, "raman_active": true, "kinetic_energy": "Te 67%, Ga 33%"}, {"frequency_cm-1": 67, "symmetry": "E (⊥ c)", "relative_intensity": 0, "raman_active": true, "kinetic_energy": "Te 70%, Ga 30%"}, {"frequency_cm-1": 67, "symmetry": "A1", "relative_intensity": null, "raman_active": true, "kinetic_energy": "Te 71%, Ga 29%"}, {"frequency_cm-1": 68, "symmetry": "E (⊥ c)", "relative_intensity": 0, "raman_active": true, "kinetic_energy": "Te 71%, Ga 29%"}, {"frequency_cm-1": 71, "symmetry": "A1", "relative_intensity": null, "raman_active": true, "kinetic_energy": "Te 76%, Ga 24%"}, {"frequency_cm-1": 72, "symmetry": "A2 (∥ c)", "relative_intensity": 0, "raman_active": false, "kinetic_energy": "Te 65%, Ga 35%"}, {"frequency_cm-1": 76, "symmetry": "E (⊥ c)", "relative_intensity": 1, "raman_active": true, "kinetic_energy": "Te 67%, Ga 33%"}, {"frequency_cm-1": 79, "symmetry": "A2 (∥ c)", "relative_intensity": 0, "raman_active": false, "kinetic_energy": "Te 79%, Ga 21%"}, {"frequency_cm-1": 80, "symmetry": "E (⊥ c)", "relative_intensity": 2, "raman_active": true, "kinetic_energy": "Te 72%, Ga 28%"}, {"frequency_cm-1": 81, "symmetry": "E (⊥ c)", "relative_intensity": 0, "raman_active": true, "kinetic_energy": "Te 72%, Ga 28%"}, {"frequency_cm-1": 83, "symmetry": "E (⊥ c)", "relative_intensity": 0, "raman_active": true, "kinetic_energy": "Te 70%, Ga 30%"}, {"frequency_cm-1": 88, "symmetry": "A2 (∥ c)", "relative_intensity": 0, "raman_active": false, "kinetic_energy": "Te 66%, Ga 34%"}, {"frequency_cm-1": 88, "symmetry": "A1", "relative_intensity": null, "raman_active": true, "kinetic_energy": "Te 78%, Ga 22%"}, {"frequency_cm-1": 96, "symmetry": "A1", "relative_intensity": null, "raman_active": true, "kinetic_energy": "Te 77%, Ga 23%"}, {"frequency_cm-1": 97, "symmetry": "E (⊥ c)", "relative_intensity": 0, "raman_active": true, "kinetic_energy": "Te 73%, Ga 27%"}, {"frequency_cm-1": 115, "symmetry": "A1", "relative_intensity": null, "raman_active": true, "kinetic_energy": "Te 89%"}, {"frequency_cm-1": 120, "symmetry": "A2 (∥ c)", "relative_intensity": 0, "raman_active": false, "kinetic_energy": "Te 86%"}, {"frequency_cm-1": 126, "symmetry": "A2 (∥ c)", "relative_intensity": 1, "raman_active": false, "kinetic_energy": "Te 97%"}, {"frequency_cm-1": 126, "symmetry": "E (⊥ c)", "relative_intensity": 0, "raman_active": true, "kinetic_energy": "Te 94%"}, {"frequency_cm-1": 128, "symmetry": "E (⊥ c)", "relative_intensity": 0, "raman_active": true, "kinetic_energy": "Te 98%"}, {"frequency_cm-1": 129, "symmetry": "A1", "relative_intensity": null, "raman_active": true, "kinetic_energy": "Te 97%"}, {"frequency_cm-1": 130, "symmetry": "E (⊥ c)", "relative_intensity": 1, "raman_active": true, "kinetic_energy": "Te 96%"}, {"frequency_cm-1": 137, "symmetry": "E (⊥ c)", "relative_intensity": 0, "raman_active": true, "kinetic_energy": "Te 97%"}, {"frequency_cm-1": 140, "symmetry": "A1", "relative_intensity": null, "raman_active": true, "kinetic_energy": "Te 99%"}, {"frequency_cm-1": 147, "symmetry": "A2 (∥ c)", "relative_intensity": 11, "raman_active": false, "kinetic_energy": "Te 62%, Ga 38%", "motion": "stretches Ga–Te"}, {"frequency_cm-1": 165, "symmetry": "E (⊥ c)", "relative_intensity": 0, "raman_active": true, "kinetic_energy": "Ga 63%, Te 37%", "motion": "stretches Ga–Te"}, {"frequency_cm-1": 170, "symmetry": "A1", "relative_intensity": null, "raman_active": true, "kinetic_energy": "Ga 66%, Te 34%", "motion": "stretches Ga–Te"}, {"frequency_cm-1": 173, "symmetry": "E (⊥ c)", "relative_intensity": 49, "raman_active": true, "kinetic_energy": "Ga 58%, Te 42%", "motion": "stretches Ga–Te"}, {"frequency_cm-1": 174, "symmetry": "A2 (∥ c)", "relative_intensity": 100, "raman_active": false, "kinetic_energy": "Ga 63%, Te 37%", "motion": "stretches Ga–Te"}, {"frequency_cm-1": 175, "symmetry": "A1", "relative_intensity": null, "raman_active": true, "kinetic_energy": "Ga 67%, Te 33%", "motion": "stretches Ga–Te"}, {"frequency_cm-1": 177, "symmetry": "E (⊥ c)", "relative_intensity": 70, "raman_active": true, "kinetic_energy": "Ga 63%, Te 37%", "motion": "stretches Ga–Te"}, {"frequency_cm-1": 180, "symmetry": "E (⊥ c)", "relative_intensity": 0, "raman_active": true, "kinetic_energy": "Ga 62%, Te 38%", "motion": "stretches Ga–Te"}, {"frequency_cm-1": 183, "symmetry": "E (⊥ c)", "relative_intensity": 32, "raman_active": true, "kinetic_energy": "Ga 61%, Te 39%", "motion": "stretches Ga–Te"}, {"frequency_cm-1": 184, "symmetry": "E (⊥ c)", "relative_intensity": 10, "raman_active": true, "kinetic_energy": "Ga 60%, Te 40%", "motion": "stretches Ga–Te"}, {"frequency_cm-1": 187, "symmetry": "A2 (∥ c)", "relative_intensity": 35, "raman_active": false, "kinetic_energy": "Ga 72%, Te 28%", "motion": "stretches Ga–Te"}, {"frequency_cm-1": 188, "symmetry": "E (⊥ c)", "relative_intensity": 39, "raman_active": true, "kinetic_energy": "Ga 67%, Te 33%", "motion": "stretches Ga–Te"}, {"frequency_cm-1": 191, "symmetry": "A2 (∥ c)", "relative_intensity": 2, "raman_active": false, "kinetic_energy": "Ga 65%, Te 35%", "motion": "stretches Ga–Te"}, {"frequency_cm-1": 194, "symmetry": "A1", "relative_intensity": null, "raman_active": true, "kinetic_energy": "Ga 78%, Te 22%", "motion": "stretches Ga–Te"}, {"frequency_cm-1": 196, "symmetry": "E (⊥ c)", "relative_intensity": 0, "raman_active": true, "kinetic_energy": "Ga 75%, Te 25%", "motion": "stretches Ga–Te"}, {"frequency_cm-1": 199, "symmetry": "A2 (∥ c)", "relative_intensity": 2, "raman_active": false, "kinetic_energy": "Ga 75%, Te 25%", "motion": "stretches Ga–Te"}, {"frequency_cm-1": 201, "symmetry": "E (⊥ c)", "relative_intensity": 7, "raman_active": true, "kinetic_energy": "Ga 73%, Te 27%", "motion": "stretches Ga–Te"}, {"frequency_cm-1": 206, "symmetry": "E (⊥ c)", "relative_intensity": 19, "raman_active": true, "kinetic_energy": "Ga 72%, Te 28%", "motion": "stretches Ga–Te"}, {"frequency_cm-1": 209, "symmetry": "A1", "relative_intensity": null, "raman_active": true, "kinetic_energy": "Ga 76%, Te 24%", "motion": "stretches Ga–Te"}, {"frequency_cm-1": 217, "symmetry": "A2 (∥ c)", "relative_intensity": 50, "raman_active": false, "kinetic_energy": "Ga 72%, Te 28%", "motion": "stretches Ga–Te"}, {"frequency_cm-1": 221, "symmetry": "E (⊥ c)", "relative_intensity": 11, "raman_active": true, "kinetic_energy": "Ga 73%, Te 27%", "motion": "stretches Ga–Te"}, {"frequency_cm-1": 225, "symmetry": "E (⊥ c)", "relative_intensity": 25, "raman_active": true, "kinetic_energy": "Ga 71%, Te 29%", "motion": "stretches Ga–Te"}, {"frequency_cm-1": 226, "symmetry": "A1", "relative_intensity": null, "raman_active": true, "kinetic_energy": "Ga 78%, Te 22%", "motion": "stretches Ga–Te"}, {"frequency_cm-1": 229, "symmetry": "A2 (∥ c)", "relative_intensity": 5, "raman_active": false, "kinetic_energy": "Ga 68%, Te 32%", "motion": "stretches Ga–Te"}, {"frequency_cm-1": 236, "symmetry": "E (⊥ c)", "relative_intensity": 4, "raman_active": true, "kinetic_energy": "Ga 76%, Te 24%", "motion": "stretches Ga–Te"}, {"frequency_cm-1": 243, "symmetry": "E (⊥ c)", "relative_intensity": 37, "raman_active": true, "kinetic_energy": "Ga 76%, Te 24%", "motion": "stretches Ga–Te"}, {"frequency_cm-1": 248, "symmetry": "A1", "relative_intensity": null, "raman_active": true, "kinetic_energy": "Ga 77%, Te 23%", "motion": "stretches Ga–Te"}, {"frequency_cm-1": 255, "symmetry": "A1", "relative_intensity": null, "raman_active": true, "kinetic_energy": "Ga 95%"}]}, "ground_state": {"method": "r²SCAN+rVV10", "program": "dft", "energy_above_hull_meV_per_atom": 0, "magnetic_order": "none"}, "notes_on_the_results": {"notes": ["The Born charges, as means over directions and each element's atoms, are 2.34 for Ga and −1.64 for Te. A line's dipole needn't follow from the mean Born charges, since their principal values run from 1.65 to 3.22 for Ga and from −2.90 to −0.64 for Te."]}, "run_times": {"this_property": ["r²SCAN+rVV10 finite-difference Γ-point phonons with their ground state (34 atoms, 3×3×3 k-mesh): 32 s on one H100 GPU.", "r²SCAN DFPT permittivity and Born charges with their ground state (34 atoms, 3×3×3 k-mesh, 5×5×5 k-mesh for the density and further k-points of its own for the field's response): 5.8 min on 16 vCPUs (Intel Xeon 6975P-C).", "Together these used 93 vCPU-minutes and 32 s of an H100."]}}